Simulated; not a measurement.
{"series": "Ions by the loss of H from NbHₙ, in the gas", "what_changes": "the number of H ligands, n", "about": "These values are gathered from the members' own records, and the series may have further members that aren't given here. A pair of members is compared in the methods that have both. The methods disagree on it if two put it in opposite orders, each by more than any stated margin, and it's otherwise too close to tell if one is within that margin. Signs are counted likewise. A percentage is null where the mean size is within the margin. Agreement between methods doesn't show that they're right.", "quantities": [{"quantity": "the threshold at 0 K of dissociative attachment, with the electron on what is lost, in eV", "methods_and_checks": ["A threshold is the least energy that an electron has to bring for the parts at rest, with no barrier or resonance calculated, and a negative one means that the step gives out energy. Single points in PySCF, in a triple-zeta basis with diffuse functions (quadruple zeta for CCSD(T)), on ωB97X-D3(BJ) structures, with a shared spin–orbit shift and, unless the value is vertical, zero-point energy. A member may never have been made. Each ion has the lowest form that any start reached. Other isomers weren't searched for, and may lie lower. Thresholds of attachment aren't checked against measurements."], "members": [{"member": "e⁻ + NbH → Nb + H⁻", "ωB97M-V": 1.9, "PBE0-D3(BJ)": 1.96, "r²SCAN-D4": 1.92, "B2GP-PLYP-D3(BJ)": 2.15, "CCSD(T)": 1.97}, {"member": "e⁻ + NbH2 → NbH + H⁻", "ωB97M-V": 1.99, "PBE0-D3(BJ)": 1.99, "r²SCAN-D4": 1.94, "B2GP-PLYP-D3(BJ)": 2.14, "CCSD(T)": 2.0}, {"member": "e⁻ + NbH3 → NbH2 + H⁻", "note": "NbH3 keeps 1 imaginary mode, of up to 93i cm⁻¹, which pushing the atoms that way didn't remove.", "ωB97M-V": 2.02, "PBE0-D3(BJ)": 2.04, "r²SCAN-D4": 1.99, "B2GP-PLYP-D3(BJ)": 2.16, "CCSD(T)": 2.01}, {"member": "e⁻ + NbH4 → NbH3 + H⁻", "note": "NbH3 keeps 1 imaginary mode, of up to 93i cm⁻¹, which pushing the atoms that way didn't remove.", "ωB97M-V": 1.97, "PBE0-D3(BJ)": 2.04, "r²SCAN-D4": 2.02, "B2GP-PLYP-D3(BJ)": 2.19, "CCSD(T)": 2.07}, {"member": "e⁻ + NbH5 → NbH4 + H⁻", "ωB97M-V": 1.56, "PBE0-D3(BJ)": 1.69, "r²SCAN-D4": 1.71, "B2GP-PLYP-D3(BJ)": 1.79, "CCSD(T)": 1.67}], "agreement": {"margin": 0.05, "all methods": {"on_each_member's_sign": {"agree": 5, "disagree": 0}, "on_each_pair's_order": {"agree": 4, "disagree": 0, "too_close_to_tell": 6}}, "PBE0-D3(BJ) against ωB97M-V": {"on_each_member's_sign": {"agree": 5, "disagree": 0}, "on_each_pair's_order": {"agree": 6, "disagree": 0, "too_close_to_tell": 4}, "mean_difference": 0.056, "mean_absolute_difference_as_percent_of_the_mean_size": 3.0, "mean_absolute_difference_in_changes_between_members_as_percent_of_their_mean_size": 30.7}, "r²SCAN-D4 against ωB97M-V": {"on_each_member's_sign": {"agree": 5, "disagree": 0}, "on_each_pair's_order": {"agree": 6, "disagree": 0, "too_close_to_tell": 4}, "mean_difference": 0.028, "mean_absolute_difference_as_percent_of_the_mean_size": 3.2, "mean_absolute_difference_in_changes_between_members_as_percent_of_their_mean_size": 47.5}, "B2GP-PLYP-D3(BJ) against ωB97M-V": {"on_each_member's_sign": {"agree": 5, "disagree": 0}, "on_each_pair's_order": {"agree": 4, "disagree": 0, "too_close_to_tell": 6}, "mean_difference": 0.198, "mean_absolute_difference_as_percent_of_the_mean_size": 10.5, "mean_absolute_difference_in_changes_between_members_as_percent_of_their_mean_size": 29.7}, "CCSD(T) against ωB97M-V": {"on_each_member's_sign": {"agree": 5, "disagree": 0}, "on_each_pair's_order": {"agree": 5, "disagree": 0, "too_close_to_tell": 5}, "mean_difference": 0.056, "mean_absolute_difference_as_percent_of_the_mean_size": 3.2, "mean_absolute_difference_in_changes_between_members_as_percent_of_their_mean_size": 32.7}}}, {"quantity": "the threshold at 0 K of dissociative ionisation, in eV", "methods_and_checks": ["A threshold is the least energy that an electron has to bring for the parts at rest, with no barrier or resonance calculated, and a negative one means that the step gives out energy. Single points in PySCF, in a triple-zeta basis with diffuse functions (quadruple zeta for CCSD(T)), on ωB97X-D3(BJ) structures, with a shared spin–orbit shift and, unless the value is vertical, zero-point energy. A member may never have been made. Each ion has the lowest form that any start reached. Other isomers weren't searched for, and may lie lower. The check that follows covers only the members that are marked as within it. On 16 measured thresholds of dissociative ionisation (of halomethanes, three hydrides and three carbonyls), ωB97M-V is off by a mean of 0.25 eV (2.1%), which passes the limit of 3% that was set beforehand, as do its trends."], "members": [{"member": "e⁻ + NbH → Nb⁺ + H + 2 e⁻", "note": "One determinant may give only part of the spin–orbit lowering of the free Nb⁺, so thresholds that produce it may be too high.", "ωB97M-V": 9.25, "PBE0-D3(BJ)": 9.42, "r²SCAN-D4": 9.67, "B2GP-PLYP-D3(BJ)": 9.32, "CCSD(T)": 9.45}, {"member": "e⁻ + NbH2 → NbH⁺ + H + 2 e⁻", "ωB97M-V": 9.68, "PBE0-D3(BJ)": 9.71, "r²SCAN-D4": 9.88, "B2GP-PLYP-D3(BJ)": 9.63, "CCSD(T)": 9.77}, {"member": "e⁻ + NbH3 → NbH2⁺ (rearranged) + H + 2 e⁻", "note": "NbH2⁺ has 1 new H–H contact at a bonding distance (0.78 Å). So this value isn't comparable with an intact ion's. NbH3 keeps 1 imaginary mode, of up to 93i cm⁻¹, which pushing the atoms that way didn't remove.", "ωB97M-V": 9.8, "PBE0-D3(BJ)": 9.69, "r²SCAN-D4": 9.85, "B2GP-PLYP-D3(BJ)": 9.69, "CCSD(T)": 9.84}, {"member": "e⁻ + NbH4 → NbH3⁺ + H + 2 e⁻", "ωB97M-V": 10.74, "PBE0-D3(BJ)": 10.69, "r²SCAN-D4": 10.81, "B2GP-PLYP-D3(BJ)": 10.7, "CCSD(T)": 10.78}, {"member": "e⁻ + NbH5 → NbH4⁺ (rearranged) + H + 2 e⁻", "note": "NbH4⁺ has 2 new H–H contacts at a bonding distance (0.89 Å). So this value isn't comparable with an intact ion's.", "ωB97M-V": 10.02, "PBE0-D3(BJ)": 9.88, "r²SCAN-D4": 10.16, "B2GP-PLYP-D3(BJ)": 9.97, "CCSD(T)": 10.16}], "agreement": {"margin": 0.05, "all methods": {"on_each_member's_sign": {"agree": 5, "disagree": 0}, "on_each_pair's_order": {"agree": 9, "disagree": 0, "too_close_to_tell": 1}}, "PBE0-D3(BJ) against ωB97M-V": {"on_each_member's_sign": {"agree": 5, "disagree": 0}, "on_each_pair's_order": {"agree": 9, "disagree": 0, "too_close_to_tell": 1}, "mean_difference": -0.02, "mean_absolute_difference_as_percent_of_the_mean_size": 1.0, "mean_absolute_difference_in_changes_between_members_as_percent_of_their_mean_size": 22.9}, "r²SCAN-D4 against ωB97M-V": {"on_each_member's_sign": {"agree": 5, "disagree": 0}, "on_each_pair's_order": {"agree": 9, "disagree": 0, "too_close_to_tell": 1}, "mean_difference": 0.176, "mean_absolute_difference_as_percent_of_the_mean_size": 1.8, "mean_absolute_difference_in_changes_between_members_as_percent_of_their_mean_size": 26.2}, "B2GP-PLYP-D3(BJ) against ωB97M-V": {"on_each_member's_sign": {"agree": 5, "disagree": 0}, "on_each_pair's_order": {"agree": 10, "disagree": 0}, "mean_difference": -0.036, "mean_absolute_difference_as_percent_of_the_mean_size": 0.6, "mean_absolute_difference_in_changes_between_members_as_percent_of_their_mean_size": 11.1}, "CCSD(T) against ωB97M-V": {"on_each_member's_sign": {"agree": 5, "disagree": 0}, "on_each_pair's_order": {"agree": 10, "disagree": 0}, "mean_difference": 0.102, "mean_absolute_difference_as_percent_of_the_mean_size": 1.0, "mean_absolute_difference_in_changes_between_members_as_percent_of_their_mean_size": 12.7}}}, {"quantity": "the threshold at 0 K of dissociative attachment, with the electron on what remains, in eV", "methods_and_checks": ["A threshold is the least energy that an electron has to bring for the parts at rest, with no barrier or resonance calculated, and a negative one means that the step gives out energy. Single points in PySCF, in a triple-zeta basis with diffuse functions (quadruple zeta for CCSD(T)), on ωB97X-D3(BJ) structures, with a shared spin–orbit shift and, unless the value is vertical, zero-point energy. A member may never have been made. Each ion has the lowest form that any start reached. Other isomers weren't searched for, and may lie lower. Thresholds of attachment aren't checked against measurements."], "members": [{"member": "e⁻ + NbH → Nb⁻ + H", "note": "One determinant may give only part of the spin–orbit lowering of the free Nb⁻, so thresholds that produce it may be too high.", "ωB97M-V": 1.96, "PBE0-D3(BJ)": 2.06, "r²SCAN-D4": 2.13, "B2GP-PLYP-D3(BJ)": 1.98, "CCSD(T)": 1.84}, {"member": "e⁻ + NbH2 → NbH⁻ + H", "note": "The methods disagree on the spin of NbH⁻: the sextet is lower in PBE0-D3(BJ) and r²SCAN-D4, by up to 0.25 eV. The relaxed NbH⁻ is taken as the quartet in every method. In the reference determinant of B2GP-PLYP-D3(BJ), NbH⁻ is a mixture of spins (⟨S²⟩ is 4.09, against 3.75 for a pure quartet), which makes B2GP-PLYP-D3(BJ) less sure.", "ωB97M-V": 2.04, "PBE0-D3(BJ)": 2.05, "r²SCAN-D4": 2.09, "B2GP-PLYP-D3(BJ)": 2.04, "CCSD(T)": 1.88}, {"member": "e⁻ + NbH3 → NbH2⁻ + H", "note": "NbH3 keeps 1 imaginary mode, of up to 93i cm⁻¹, which pushing the atoms that way didn't remove.", "ωB97M-V": 1.84, "PBE0-D3(BJ)": 1.57, "r²SCAN-D4": 1.56, "B2GP-PLYP-D3(BJ)": 1.8, "CCSD(T)": 1.74}, {"member": "e⁻ + NbH4 → NbH3⁻ + H", "ωB97M-V": 1.41, "PBE0-D3(BJ)": 1.24, "r²SCAN-D4": 1.25, "B2GP-PLYP-D3(BJ)": 1.43, "CCSD(T)": 1.4}, {"member": "e⁻ + NbH5 → NbH4⁻ + H", "ωB97M-V": 0.57, "PBE0-D3(BJ)": 0.53, "r²SCAN-D4": 0.6, "B2GP-PLYP-D3(BJ)": 0.65, "CCSD(T)": 0.66}], "agreement": {"margin": 0.05, "all methods": {"on_each_member's_sign": {"agree": 5, "disagree": 0}, "on_each_pair's_order": {"agree": 9, "disagree": 0, "too_close_to_tell": 1}}, "PBE0-D3(BJ) against ωB97M-V": {"on_each_member's_sign": {"agree": 5, "disagree": 0}, "on_each_pair's_order": {"agree": 9, "disagree": 0, "too_close_to_tell": 1}, "mean_difference": -0.074, "mean_absolute_difference_as_percent_of_the_mean_size": 7.5, "mean_absolute_difference_in_changes_between_members_as_percent_of_their_mean_size": 26.4}, "r²SCAN-D4 against ωB97M-V": {"on_each_member's_sign": {"agree": 5, "disagree": 0}, "on_each_pair's_order": {"agree": 9, "disagree": 0, "too_close_to_tell": 1}, "mean_difference": -0.038, "mean_absolute_difference_as_percent_of_the_mean_size": 8.8, "mean_absolute_difference_in_changes_between_members_as_percent_of_their_mean_size": 31.8}, "B2GP-PLYP-D3(BJ) against ωB97M-V": {"on_each_member's_sign": {"agree": 5, "disagree": 0}, "on_each_pair's_order": {"agree": 10, "disagree": 0}, "mean_difference": 0.016, "mean_absolute_difference_as_percent_of_the_mean_size": 2.0, "mean_absolute_difference_in_changes_between_members_as_percent_of_their_mean_size": 7.4}, "CCSD(T) against ωB97M-V": {"on_each_member's_sign": {"agree": 5, "disagree": 0}, "on_each_pair's_order": {"agree": 9, "disagree": 0, "too_close_to_tell": 1}, "mean_difference": -0.06, "mean_absolute_difference_as_percent_of_the_mean_size": 6.1, "mean_absolute_difference_in_changes_between_members_as_percent_of_their_mean_size": 17.5}}}]}